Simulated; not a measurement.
{"formula": "TbNiGe3", "space_group": "Cmmm", "property": "Seebeck coefficient against doping and temperature", "of": {"carriers": "holes"}, "method": {"name": "Boltzmann equation at a constant relaxation time, on HSE06's bands without spin–orbit coupling, as our own script fitted them to its levels and r²SCAN's", "program": "Our DFT code and BoltzTraP2 26.3.1", "known_error": "In our tests on five undoped semimetals at 300 K, it had the wrong sign in two, and missed the measured coefficients by 8 to 79 μV/K, while it gave another, Fe₂VAl, a false gap of about 1 eV. In later tests with our DFT code on ScAs and WSi₂, whose bands overlap by over 1 eV, it had the right signs, and missed their small coefficients by up to 7 μV/K. Our only test on a doped crystal whose bands overlap by over 0.1 eV in r²SCAN was Cu₃SbSe₄, which is really a semiconductor, and there it missed measured coefficients by up to 370 μV/K. Those tests were with spin–orbit coupling."}, "notes": ["Each mass is that of one parabolic band with as many holes and the same conductivity or Seebeck coefficient. Those are of the holes alone, and count the undoped crystal's own among them. The Seebeck mass is null where no such band was found.", "The values without an axis are for grains of all orientations side by side.", "While one sign of carrier conducts, the coefficient depends on how the relaxation time changes with energy, and not on its length. The second set of values has scattering in proportion to the density of states, which in doped crystals missed measurements by more, nearly always falling short, and sometimes had the wrong sign. Among undoped semimetals it had the measured sign in CoSi, NbP, NbAs, TaAs and ScAs, but on r²SCAN's bands not in Fe₂VAl.", "Doping only moves the Fermi level in the static crystal's bands, which is crude at 10²¹ per cm³. Phonon drag and polarons are left out, and whether the crystal can be so doped or so heated isn't calculated.", "The remaining notes are on the crystal's structure and ground state.", "Tb is calculated as trivalent, with its 4f electrons held in the core, so their moment and levels are left out. Its PAW file is pslibrary's, regenerated with an added f projector that was set by agreement with VASP."], "caution": "Some of these results are doubtful; see the notes after them.", "values": {"seebeck_coefficient_microvolt_per_K": null}, "structure": {"cell": {"a": 4.074, "b": 21.484, "c": 4.08}, "sites": [["Tb", "4i", 0, 0.1684, 0], ["Ni", "4j", 0, 0.39, 0.5], ["Ge", "4i", 0, 0.4428, 0], ["Ge", "4j", 0, 0.0574, 0.5], ["Ge", "4j", 0, 0.2836, 0.5]], "relaxed_in": "r²SCAN", "starting_structure": "a calculated one from the Materials Project"}, "ground_state": {"method": "r²SCAN", "program": "our DFT code", "energy_above_hull_meV_per_atom": 0, "magnetic_order_without_4f_moments": "none"}, "notes_on_the_results": {"notes": ["The interpolation misses further points by about 17 meV and puts a band edge 72 meV beyond every calculated level, which is more than our check allows. So the figures are only a guide, and aren't counted as this crystal's values.", "The bands are r²SCAN's, corrected by a fit to HSE06's own levels at 79 k-points. Near the edges the fit misses a point that is left out of it by about 15 meV, on average.", "The bands have an overlap of 2.89 eV, against an overlap of 2.12 eV in r²SCAN. A narrow gap or an overlap can change much with the method, and these results with it. The 4f electrons of Tb are held in the core. That leaves out their moments, which would scatter the carriers, and their levels, which may lie in the gap and trap them.", "Within 0.3 eV of their top, the valence bands have maxima at a point near k = (0.23, 0, 0.05) (4 valleys) and at a point near k = (0.1, 1, 0.22) (4 valleys, 0.05 eV lower). Here k is in the reciprocal axes of the conventional cell. Valleys with a barrier of under 15 meV between them count as one.", "These bands leave out spin–orbit coupling, which our DFT code can't give with the PAW files that we made to hold 4f in the core. It would change the coefficient wherever it splits or moves a band's edge. In VASP's r²SCAN, the bands have an overlap of 2.17 eV with it, and an overlap of 2.18 eV without.", "BoltzTraP2 interpolated the bands from 816 k-points that symmetry leaves distinct, and misses further points in and around the overlap by about 17 meV.", "If the real crystal has a gap, even HSE06 may leave it too narrow or closed, since the structure was relaxed without one, which can move the bonds that set it.", "The undoped crystal's own electrons and holes change the coefficient by 10 μV/K or more up to 10²¹ per cm³ at 300 K, up to 10²¹ at 600 K and up to 10²¹ at 900 K, and the second set's often at heavier doping and lower temperature too. Those values hang on the overlap, and on giving electrons and holes the same relaxation time.", "The undoped values hang on the overlap, and the coefficient above all on the assumption that electrons and holes have the same relaxation time. At 900 K the two sets disagree even in its sign, so the bands alone don't settle it.", "The highest power factor is sought among the dopings of 10¹⁷ to 10²¹ per cm³ that give the coefficient the carriers' own sign, and leave the Fermi level within 0.5 eV of the overlap. At 300, 600 and 900 K it is still rising at one of those limits. At 300, 600 and 900 K its coefficient is under 100 μV/K in size, so the carriers' own conduction of heat would leave a poor thermoelectric."]}, "run_times": {"this_property": ["Our DFT code, r²SCAN single point with band energies, 4 runs (10 atoms, 280 k-points): from 20 s (bands at 12 k-points) to 28 s (bands at 11 k-points) on 4 vCPUs (Intel Xeon), summing to 97 s.", "Our DFT code, r²SCAN single point with band energies, 7 runs (10 atoms, 280 k-points): from 7 s (bands at 130 k-points) to 19 s (bands at 136 k-points) on 16 vCPUs, summing to 86 s.", "Gaussian-process model of a hybrid's correction to the bands, 4 runs: 2 s each on 4 vCPUs (AMD EPYC), summing to 8 s.", "Our DFT code, HSE06 single point with band energies, 3 runs (10 atoms, 30 k-points, light settings): from 86 s (bands at 20 k-points) to 1.9 min (bands at 27 k-points) on 16 vCPUs (AMD EPYC), summing to 5.2 min.", "BoltzTraP2, band interpolation and Boltzmann transport (10 atoms, 20 bands, 816 irreducible k-points): 64 s on 4 vCPUs (AMD EPYC).", "BoltzTraP2, band interpolation and search for valleys (10 atoms, 20 bands, 816 irreducible k-points): 50 s on 4 vCPUs (AMD EPYC).", "Together these used 2.0 vCPU-hours."]}}